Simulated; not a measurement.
{"formula": "CuFeF6", "space_group": "Fm-3m", "property": "magnetic ground state among collinear orders", "method": {"name": "r²SCAN+U (U = 2.5 eV on Fe)", "program": "dft", "known_error": "On oxides and halides with a U in our tests, it told rightly whether a magnet has a net moment or is an antiferromagnet in 158 of 184, missed measured ordered moments by 0.3 μB on average, and gave an order to 10 of 11 that really have none. Its competing phases and elements may have used one too. Put on one zero, their energies agreed within 0.13 meV per atom in nine of ten, but about one magnetic run in fifty ended in another state."}, "notes": ["The moments are spins alone, and a site's is that within a sphere whose radius is about 0.4 of its atom's shortest bond."], "caution": "Some of these results are doubtful; see the notes after them.", "structure": {"cell": {"a": 7.57}, "sites": [["Cu", "4a", 0, 0, 0], ["Fe", "4b", 0.5, 0.5, 0.5], ["F", "24e", 0.2486, 0, 0]], "relaxed_in": "r²SCAN+U (U = 2.5 eV on Fe)", "starting_structure": "a calculated one from the Alexandria database"}, "values": {"magnetic_order": "ferrimagnetic", "kind_of_order_is_decided_in_this_method": true, "net_moment_μB_per_formula_unit": 3.0, "magnetisation_T": 0.32, "site_moments_μB": {"Cu": -1.18, "Fe": 3.96}, "list_of_orders": [{"order": "the ground state's order (spins opposed in all of the Cu–Fe pairs at 3.81 Å)", "energy_meV_per_magnetic_atom": -348}, {"order": "spins opposed in 2/3 of the Cu–Fe pairs at 3.81 Å", "energy_meV_per_magnetic_atom": -250}, {"order": "spins opposed in half of the Cu–Fe pairs at 3.81 Å", "energy_meV_per_magnetic_atom": -207}, {"order": "spins opposed in 1/3 of the Cu–Fe pairs at 3.81 Å", "energy_meV_per_magnetic_atom": -133}, {"order": "parallel spins", "energy_meV_per_magnetic_atom": 0}]}, "ground_state": {"method": "r²SCAN+U", "program": "dft", "energy_above_hull_meV_per_atom": 19}, "notes_on_the_results": {"notes": ["By their coarse meshes of k-points, the list's energies can be several meV off.", "The crystal lies 19 meV per atom above another structure of this formula, one from our own calculations in space group R-3.", "Spins are opposed in all of the Cu–Fe pairs at 3.79 Å and in none of the Cu–Cu pairs at 5.35 Å. The pairs that F bridges at over 140° are Cu–F–Fe at 3.79 Å (180°), all opposed.", "This is the lowest state found from six collinear starts. The list's distances and energies, per Cu or Fe atom, are from rougher runs with fewer k-points, on the structure relaxed from parallel spins. With the two compared states relaxed and with the full k-points, this state lies 370 meV per Cu or Fe atom below parallel spins. The list leaves out the state without moments, which lies at +2342.", "The crystal has moments on Cu, which has no U, and in our tests on such compounds the gap in r²SCAN+U was typically a third of HSE06's."]}}